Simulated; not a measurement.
{"formula": "TaFe2", "space_group": "P6_3/mmc", "property": "relaxed structure and ground state", "method": {"name": "BEEF-vdW", "program": "VASP 6.6.1", "in_general": "The crystal is relaxed with density functional theory in VASP, a plane-wave PAW code, using BEEF-vdW, a nonlocal van der Waals functional that was trained on molecules, solids and surfaces, with spin. DFT starts from a learned potential's guess (PET-MAD or PET-OMat) where that lies near the starting structure, and from the starting structure too where the guess goes far. A few collinear magnetic orders are tried wherever a moment survives, and the relaxation keeps the starting symmetry unless such an order lowers it. All this is at 0 K, for perfectly ordered crystals, without zero-point energy, spin–orbit coupling or a Hubbard U. VASP gives the energies, forces and stresses, and our own optimiser moves the atoms and the cell, with the stress corrected for the finite cutoff."}, "caution": "Some of these results are doubtful; see the notes after them.", "structure": {"cell": {"a": 4.809, "c": 7.931}, "sites": [["Ta", "4f", "1/3", "2/3", 0.0629], ["Fe", "2a", 0, 0, 0], ["Fe", "6h", 0.8306, 0.6612, 0.25]], "relaxed_in": "BEEF-vdW", "starting_structure": "a calculated one from the Materials Project", "before_relaxation": {"space_group": "P6_3/mmc", "cell": {"a": 4.865, "c": 7.906}, "sites": [["Ta", "4f", "1/3", "2/3", 0.0577], ["Fe", "2a", 0, 0, 0], ["Fe", "6h", 0.8307, 0.6614, 0.25]]}}, "values": {"volume_Å3_per_atom": 13.23, "density_g_per_cm3": 12.24, "formation_energy_eV_per_atom": -0.163, "band_gap_eV": 0.0, "magnetic_order": "ferrimagnetic", "net_spin_moment_μB_per_formula_unit": 1.06, "largest_atomic_spin_moment_μB": 1.84}, "notes_on_the_results": {"notes": ["Relaxed TaFe₂: space group P6_3/mmc, 12 atoms in the primitive cell, 13.23 Å³ per atom, 12.24 g/cm³", "Neighbours: Ta has 12 Fe (3 at 2.82 and 9 at 2.83 Å) and 4 Ta (3 at 2.95 and 1 at 2.97 Å). Fe1 has 6 Fe at 2.43 Å and 6 Ta at 2.82 Å [icosahedron]. Fe2 has 6 Fe (2 at 2.36, 2 at 2.43 and 2 at 2.44 Å) and 6 Ta at 2.83 Å [icosahedron].", "Formation energy: −0.163 eV per atom, from bcc Ta (space group Im-3m) and ferromagnetic bcc Fe (space group Im-3m).", "Magnetism: undecided, since the lowest states are too close to rank with confidence. One has opposed spins and no net moment, and the results here are for another, which is ferrimagnetic, with a net moment of 1.06 μB per formula unit (μ₀M = 0.312 T). Spins are parallel out to 2.36 Å, and opposed in half of the Fe1–Fe2 pairs at 2.43 Å and in none of the Fe2–Fe2 pairs at 2.44 Å. The moments within atomic spheres, whose radii are about 0.4 of each atom's shortest bond and so grow with it, are Ta 0.03 and −0.13; Fe1 1.79; Fe2 1.84 and −1.47 μB.", "This is the lowest state found from 33 collinear starts. On the structure relaxed from parallel spins, rougher runs with fewer k-points give the states these energies in meV per Fe, by the share of pairs that are opposed: this order (half of Fe1–Fe2 at 2.43 Å, none of Fe1–Fe1 at 3.94 Å and half of Fe2–Fe2 at 4.19 Å), −1.2; parallel, 0; 1/4 of Fe1–Fe2 at 2.43 Å, half of Fe1–Fe1 at 3.94 Å and 1/4 of Fe2–Fe2 at 4.19 Å, +1.6. With each relaxed and with the full k-points, this state lies 6.6 meV per Fe below parallel spins. The list leaves out further states, from +2.9 up.", "By our own fit to the orders' energies, the couplings compete. So a non-collinear order, which this search leaves out, may be lower.", "This order shifts atoms by up to 0.02 Å, which is averaged out in the structure above.", "Band gap (BEEF-vdW): none, so it is a metal. The density of states at the Fermi level, averaged over about 0.1 eV, is 1.07 per eV per atom. Its spin polarisation is 5%, in favour of the majority spin."], "on_the_method": {"caveats": ["By our own fit to the orders' energies, the couplings compete. So a non-collinear order, which this search leaves out, may be lower."]}}, "run_times": {"this_calculation": ["VASP, BEEF-vdW single point, 33 runs (12 atoms): from 1.9 min (48 k-points, spin-polarised, light settings) to 1.8 h (196 k-points, spin-polarised, light settings) on 16 vCPUs, summing to 7.9 h.", "VASP, BEEF-vdW single point, 7 runs (24 atoms, spin-polarised, light settings): from 12 min to 61 min (both of those: 96 k-points) on 32 vCPUs, summing to 4.1 h.", "The learned potential PET-OMat, finite-difference Hessian to precondition DFT's relaxation, 4 runs: from 8 s to 13 s (both of those: 12 atoms) on 4 vCPUs (AMD EPYC), summing to 45 s.", "VASP, BEEF-vdW relaxation, 3 runs (12 atoms, 144 k-points, spin-polarised, 5 steps): 16 to 31 min each on 16 vCPUs (AMD EPYC), summing to 74 min.", "VASP, BEEF-vdW relaxation, with its SCF unconverged, 2 runs (24 atoms, 60 k-points, spin-polarised): 1.8 to 3.7 h each on 32 vCPUs.", "VASP, check of an input that wasn't run, unfinished, 2 runs: 2 s each on 32 vCPUs.", "VASP, BEEF-vdW single point, with its SCF unconverged, 2 runs (24 atoms, 144 k-points, spin-polarised): 2.3 to 7.1 h each on 32 vCPUs.", "VASP, BEEF-vdW single point with band energies (12 atoms, 320 k-points, bands at 88 k-points, spin-polarised): 20 min on 16 vCPUs (AMD EPYC).", "Together these used 759 vCPU-hours."]}}